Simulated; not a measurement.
{"formula": "CsIrF6", "space_group": "R-3", "property": "refractive index and optical absorption", "method": {"name": "r²SCAN by independent particles, moved to HSE06's gap, without excitons, local fields, phonons or spin–orbit coupling", "program": "dft", "known_error": "We have no test on magnets, and in our tests on 54 other crystals with direct gaps over 1.2 eV, it missed the refractive index measured below the gap by 3% on average."}, "notes": ["Spin–orbit coupling, which is left out, may change the gap and this spectrum.", "The onsets share the error of HSE06's gap. In our one test on a magnet of a 4d or 5d metal HSE06's gap was about 2 eV wider than the measured one, and in 44 magnetic insulators of 3d metals it missed by 0.7 eV on average.", "The remaining notes are on the crystal's structure and ground state.", "The magnetic orders were compared without spin–orbit coupling, which is strong on Ir, and can change which is lowest.", "r²SCAN can choose the wrong magnetic order, or give one to a crystal that really has none."], "caution": "Some of these results are doubtful; see the notes after them.", "structure": {"cell": {"a": 7.862, "c": 7.915}, "sites": [["Cs", "3a", 0, 0, 0], ["Ir", "3b", 0, 0, 0.5], ["F", "18f", 0.0477, 0.2172, 0.636]], "relaxed_in": "r²SCAN", "starting_structure": "a calculated one, made by putting other elements into a structure from the Materials Project or the Crystallography Open Database and relaxing it with the learned potential PET-OMat"}, "values": {"refractive_index_at_long_wavelengths": 1.64, "electronic_permittivity": 2.69, "refractive_index_at_589_nm": 1.62, "refractive_index_at_589_nm_by_polarisation": {"across c": 1.64, "along c": 1.59}, "birefringence_at_long_wavelengths": 0.003, "birefringence_at_589_nm": 0.049, "abbe_number": null, "onset_of_direct_absorption_at_1_per_μm_eV": 2.03, "onset_above_band_gap_eV": 0.01, "onset_of_direct_absorption_at_10_per_μm_eV": 3.18, "direct_absorption_at_589_nm_per_μm": 0.1, "efficiency_of_an_ideal_solar_cell_0.5_μm_thick_by_direct_absorption_percent": 3.9}, "ground_state": {"method": "r²SCAN", "program": "dft", "energy_above_hull_meV_per_atom": 0, "magnetic_order": "antiferromagnetic"}, "notes_on_the_results": {"notes": ["Every transition is moved up by 1.52 eV, which makes the least direct gap 2.03 eV, as in HSE06. That is also its band gap, to within 0.02 eV.", "The transition across r²SCAN's least direct gap is forbidden or nearly so: its Kane energy 2|p|²/m is under 0.01 eV. No transition at that point up to 3.0 eV higher has a mean Kane energy of 1 eV.", "Up to 9 eV, the mean ε₂, smoothed by 0.1 eV, has peaks of 0.12 at 2.6 eV, 0.42 at 3.2 eV, 7.5 at 5.4 eV and 0.60 at 6.7 eV.", "Light of 589 nm lies above the direct gap, so the index there is the real part of a complex one, which we haven't tested and which can change fast with the wavelength. The mean index rises by 0.0729 from 656 to 486 nm, for an Abbe number of 8.6, which doesn't count, since the crystal absorbs at or near those wavelengths.", "Sunlight (AM1.5G) offers 14.2 mA/cm² above the band gap of 2.02 eV, of which a film 500 nm thick on a mirror, with no reflection at its front, absorbs 2.5. With only the radiative loss of a perfect absorber with that gap, a film's efficiency would be 3.9%. That is as uncertain as the absorption near the edge.", "The shift exceeds the gap that it corrects, so the strength of the absorption near the edge is uncertain. Where that absorption is strong, the index is uncertain too, even at long wavelengths. In a magnet one shift for all transitions is crude, and those within an ion's own shell, which colour many such crystals, are missing. If p, d or f levels of Ir form a band edge, spin–orbit coupling mixes them, which can brighten a weak or forbidden transition, though not one that parity forbids.", "The remaining notes are on the crystal's structure and ground state.", "Without a U, the gap in r²SCAN of a compound with moments on an open d shell can be several times too narrow.", "By the formula's charges, its Ir has four 5d electrons, and in an octahedron spin–orbit coupling usually leaves such an ion with no moment (J = 0). So the real crystal may well have no moments on Ir, and no order of them. In our tests K₂OsBr₆ and Ba₂YIrO₆ kept their moments even with the coupling, though both are really non-magnetic (Warzanowski et al., doi:10.1103/PhysRevB.108.125120, 2023; and Hammerath et al., arXiv:1707.06027, 2017)."]}, "run_times": {"this_property": ["HSE06 single point with band energies (16 atoms, 3×3×3 k-mesh, bands at 4 k-points, spin-polarised): 24 s on 16 vCPUs (Intel Xeon).", "r²SCAN single point with independent-particle optics (16 atoms, 162 k-points, 135 bands, k·p interpolation between the k-points, spin-polarised): 49 s on 16 vCPUs (Intel Xeon).", "r²SCAN single point with independent-particle optics (16 atoms, 162 k-points, 1 k-point for the optics, 32 empty bands, spin-polarised): 16 s on 16 vCPUs (Intel Xeon).", "Together these used 24 vCPU-minutes."]}}